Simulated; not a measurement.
{"formula": "Pa2NpO6", "space_group": "P-3m1", "property": "magnetic ground state among collinear orders", "method": {"name": "r²SCAN+U (U = 1 eV on Np)", "program": "dft", "known_error": "Our tests don't give its error for the magnetic order of a compound of Np or Pu, and it can choose the wrong order, or give one to a crystal that really has none."}, "notes": ["The moments are spins alone, and a site's is that within a sphere whose radius is about 0.4 of its atom's shortest bond.", "The values with spin–orbit coupling rest on a further run, with no atom moved and the spins started along c. All the others leave it out. A small change in an actinide's spin doesn't show that the coupling matters little.", "The polarisation is averaged over about 0.1 eV.", "Few compounds of Pa have been made, so a missing competing phase is likelier than usual.", "A partly filled 5f shell has several states in r²SCAN, and a calculation can end in one that is up to 0.1 eV per atom above the lowest, with another gap and another ranking of the magnetic orders.", "The moments on protactinium and neptunium are the spins alone, without the orbital moment, which opposes the spin and is usually as large or larger. The real moments on protactinium and neptunium, and their order, may be quite different, or they may vanish."], "caution": "Some of these results are doubtful; see the notes after them.", "values": {"magnetic_order": "ferromagnetic", "kind_of_order_is_decided_in_this_method": true, "net_moment_μB_per_formula_unit": 5.0, "magnetisation_T": 0.47, "site_moments_μB": {"Pa": 0.42, "Np": 3.43}, "spin_polarisation_at_fermi_level_percent": 100, "whole_band_gap_of_the_insulating_spin_eV": 4.15, "with_spin_orbit": {"sizes_of_spin_moments_μB": {"Pa": 0.33, "Np": 3.28}, "net_spin_moment_μB_per_formula_unit": 4.67}, "without_it_on_the_same_k_points": {"sizes_of_spin_moments_μB": {"Pa": 0.42, "Np": 3.43}, "net_spin_moment_μB_per_formula_unit": 5.0}, "list_of_orders_from_another_structure_or_filling": [{"order": "parallel spins", "energy_meV_per_magnetic_atom": 0}, {"order": "spins opposed in all of the Np–Pa pairs at 3.85 Å, none at 3.87 Å and 6/7 of the Pa–Pa pairs at 3.89 Å", "energy_meV_per_magnetic_atom": 2.1}, {"order": "spins opposed in none of the Np–Pa pairs at 3.85 Å, half at 3.87 Å and 3/7 of the Pa–Pa pairs at 3.89 Å", "energy_meV_per_magnetic_atom": 2.3}, {"order": "Np opposed to Pa (spins opposed in all of the Np–Pa pairs at 3.85 Å, all at 3.87 Å and none of the Pa–Pa pairs at 3.89 Å)", "energy_meV_per_magnetic_atom": 4.2}]}, "structure": {"cell": {"a": 3.9, "c": 9.43}, "sites": [["Pa", "2d", "1/3", "2/3", 0.3328], ["Np", "1a", 0, 0, 0], ["O", "2c", 0, 0, 0.2667], ["O", "2d", "1/3", "2/3", 0.1004], ["O", "2d", "1/3", "2/3", 0.5811]], "relaxed_in": "r²SCAN+U (U = 1 eV on Np)", "starting_structure": "a calculated one from the Alexandria database"}, "ground_state": {"method": "r²SCAN+U", "program": "dft", "energy_above_hull_meV_per_atom": 0}, "notes_on_the_results": {"notes": ["By their coarse meshes of k-points, the list's energies can be several meV off.", "The runs in the list of orders had another structure, spin state or filling of the orbitals than the ground state, so their energies don't measure the coupling of its spins.", "This is the lowest state found from 22 collinear starts. The list's distances and energies, per Pa or Np atom, are from rougher runs with fewer k-points, on one structure close to the final one. With the two compared states relaxed and with the full k-points, the best other state (spins opposed in none of the Np–Pa pairs at 3.85 Å, half at 3.87 Å and 3/7 of Pa–Pa at 3.89 Å) lies 5.1 meV per Pa or Np atom higher. The list leaves out further states, from +3.7 up.", "Parallel spins gain 39 meV per Pa or Np atom on leaving the crystal's symmetry, under which the electrons share a degenerate level's orbitals equally. That comes from filling some of those orbitals rather than others, together with the distortion, and mostly from the filling if the atoms hardly move.", "Spin–orbit coupling, which the search of orders leaves out, splits an f shell's levels by itself, so the real crystal may gain nothing by distorting.", "A distortion to a lower symmetry strains the crystal by up to 0.5%, which is averaged out in the structure that is given.", "The electrons with a U may settle in several states, and this is the lowest that a search found in this cell. The orbitals with a U have less symmetry than the starting structure, and the atoms were free to follow.", "It is a half-metal, with its gap in the minority spin. r²SCAN puts the filled 5f levels of protactinium too high and the empty ones too low, which can close a gap, and then makes its magnetic order and spin polarisation unreliable. Such salts are usually insulators, so the real crystal may well have a gap.", "Spin–orbit coupling takes the ground state's density of states at the Fermi level from 0.31 to 0.45 per eV per atom."]}}